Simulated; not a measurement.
{"series": "CH3C(C)CHC(C)CH3* → CH3C(C)CH* + CH3CC* on Ru(0001)", "what_changes": "the layer that covers the face", "about": "These values are gathered from the members' own records, and the series may have further members that aren't given here. A pair of members is compared in the methods that have both. The methods disagree on it if two put it in opposite orders, each by more than any stated margin, and it's otherwise too close to tell if one is within that margin. Signs are counted likewise. A percentage is null where the mean size is within the margin. Agreement between methods doesn't show that they're right.", "quantities": [{"quantity": "the top above the reactants, in eV", "methods_and_checks": ["Plane-wave PAW DFT. rev-vdW-DF2 made the structures and vibrations, from starts that learned potentials proposed, and r²SCAN+rVV10, optB88-vdW and RPBE are single points on those structures. optB88-vdW is close kin to rev-vdW-DF2, so their agreement shows little. RPBE has no dispersion, so it binds large fragments too weakly, to the slab and to each other. A star marks what is adsorbed. Energies are electronic, with no zero-point energy unless they say so. PET-MAD ran with D3 dispersion. A covered cell keeps its whole layer, and no barrier to getting through that is counted. Against 15 barriers of small molecules on Ru, Rh, Ir and NiAl, derived from measurements (three are those of functionals that match molecular beams, one of them RPBE), the mean absolute error was 0.41 eV (46% of the mean size) in rev-vdW-DF2, 0.50 (55%) in r²SCAN+rVV10, 0.35 (39%) in optB88-vdW and 0.16 (18%) in RPBE. On average rev-vdW-DF2 put the 7 from the gas 0.56 eV (77%) too low, the 5 splittings on the surface 0.29 eV (31%) too low and the 3 recombinations 0.28 eV (22%) too high. In rev-vdW-DF2, 29 differences between them of over 0.2 eV (0.87 on average) were 58% off, and 86% had the right sign. So rev-vdW-DF2 missed our pass mark (0.2 eV and 25%, with differences under 50% off and 85% right in sign). RPBE met it. Trends between faces are barely tested. No measured case had a halogen, a precursor or a large ligand, or was on Mo or a silicide. That check is of clean faces. Among spectators only two values were checked, water's binding among O on Ru and CO's barrier to burning among O on Rh (with 0.44 of a layer, against the measured 0.5), and the mean absolute error was 0.18 eV (20% of the mean size) in rev-vdW-DF2, 0.33 (37%) in r²SCAN+rVV10, 0.18 (21%) in optB88-vdW and 0.27 (30%) in RPBE. These are too few for a pass."], "members": [{"member": "none", "rev-vdW-DF2": 1.47, "r²SCAN+rVV10": 1.51, "optB88-vdW": 1.55, "RPBE": 1.47}, {"member": "CN*, 2 in the cell, or 2.0 a nm²", "rev-vdW-DF2": 1.46, "r²SCAN+rVV10": 1.52, "optB88-vdW": 1.54, "RPBE": 1.43}, {"member": "N*, 4 in the cell, or 3.9 a nm²", "note": "Its own record lists doubts. ", "rev-vdW-DF2": 1.49, "r²SCAN+rVV10": 1.55, "optB88-vdW": 1.57, "RPBE": 1.47}, {"member": "O*, 10 in the cell, or 9.8 a nm²", "note": "Its own record lists doubts.", "rev-vdW-DF2": 2.58, "r²SCAN+rVV10": 2.53, "optB88-vdW": 2.73, "RPBE": 2.98}], "agreement": {"margin": 0.05, "all methods but RPBE": {"on_each_member's_sign": {"agree": 4, "disagree": 0}, "on_each_pair's_order": {"agree": 3, "disagree": 0, "too_close_to_tell": 3}}, "all methods": {"on_each_member's_sign": {"agree": 4, "disagree": 0}, "on_each_pair's_order": {"agree": 3, "disagree": 0, "too_close_to_tell": 3}}, "r²SCAN+rVV10 against rev-vdW-DF2": {"on_each_member's_sign": {"agree": 4, "disagree": 0}, "on_each_pair's_order": {"agree": 3, "disagree": 0, "too_close_to_tell": 3}, "mean_difference": 0.0275, "mean_absolute_difference_as_percent_of_the_mean_size": 3.0, "mean_absolute_difference_in_changes_between_members_as_percent_of_their_mean_size": 10.4}, "optB88-vdW against rev-vdW-DF2": {"on_each_member's_sign": {"agree": 4, "disagree": 0}, "on_each_pair's_order": {"agree": 3, "disagree": 0, "too_close_to_tell": 3}, "mean_difference": 0.0975, "mean_absolute_difference_as_percent_of_the_mean_size": 5.6, "mean_absolute_difference_in_changes_between_members_as_percent_of_their_mean_size": 6.2}, "RPBE against rev-vdW-DF2": {"on_each_member's_sign": {"agree": 4, "disagree": 0}, "on_each_pair's_order": {"agree": 3, "disagree": 0, "too_close_to_tell": 3}, "mean_difference": 0.0875, "mean_absolute_difference_as_percent_of_the_mean_size": 6.4, "mean_absolute_difference_in_changes_between_members_as_percent_of_their_mean_size": 38.8}}}]}